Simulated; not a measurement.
{"formula": "CaYAg6", "space_group": "C2/m", "property": "optical response and colour of a metal", "method": {"name": "r²SCAN", "program": "dft", "known_error": "In our tests on 21 metals, its reflectance near 633 nm missed the measured one by 4 percentage points in the median, but by 19 to 28 in copper, TiN and AuAl₂, and in an earlier test by 38 in VN."}, "notes": ["The spectrum is that of independent particles, without local fields or spin–orbit coupling. The free electrons' damping isn't calculated, but taken as 0.1 eV. The transitions between bands are smeared by 0.1 eV, and their lifetimes, which would smooth peaks and dips, are left out.", "A reflectance is a flat surface's at normal incidence, and the colour is that of its mirror reflection in daylight. They and ε are means over polarisations. The film is free-standing and has that mean ε, and the sunlight is AM1.5G. The sphere is far smaller than the wavelength, and a value for a range is a mean over photon energy.", "r²SCAN puts the filled d bands of Ag too high, so any transitions from them begin too low, in a true metal by some tenths of an eV.", "The lowest plasmon is taken as the first energy at which ε₁ rises through zero with an ε₂ under 2, or under 5 if that zero is sharp. The strongest peak of energy loss can lie far higher. Over 8 eV ε₁ often grazes zero, so the plasmon can be many eV wide, and another zero could have counted. Its energy hasn't been tested against measurement."], "structure": {"cell": {"a": 9.396, "b": 4.407, "c": 8.863, "beta": 118.2}, "sites": [["Ca", "2a", 0, 0, 0], ["Y", "2c", 0, 0, 0.5], ["Ag", "4i", 0.2479, 0, 0.8738], ["Ag", "4i", 0.2507, 0, 0.3758], ["Ag", "4i", 0.4994, 0, 0.2522]], "relaxed_in": "r²SCAN", "starting_structure": "a calculated one from the Alexandria database"}, "values": {"unscreened_plasma_energy_of_free_electrons_eV": 4.95, "least_unscreened_plasma_energy_over_polarisations_eV": 4.57, "polarisation_of_plasmon_and_onset": "in the direction in which the crystal conducts best", "lowest_plasmon_eV": 9.76, "interband_onset_eV": null, "reflectance_percent": {"450 nm": 57, "550 nm": 58, "633 nm": 63, "650 nm": 65}, "permittivity_at_633_nm": {"ε1": -8.2, "ε2": 7.9}, "interband_ε2": {"0.5 eV": 96, "0.75 eV": 48, "1 eV": 32, "1.25 eV": 19, "1.5 eV": 10, "2 eV": 7.4, "3 eV": 5.3, "5 eV": 5.5}, "plasmonic_quality_−ε1/ε2_at_633_nm": 1.0, "colour_CIELAB": {"L*": 81, "a*": 2, "b*": 2, "C*": 3}, "sunlight_absorbed_by_an_opaque_piece_percent": 30, "daylight_through_a_10_nm_film_percent": 45, "width_of_hyperbolic_range_eV": 0.0, "absorption_of_a_small_sphere_in_water_um2_per_um3": {"400 to 700 nm": 34, "700 to 1350 nm": 4.8}, "mean_interband_ε2_from_800_to_2500_nm": 36}, "ground_state": {"method": "r²SCAN", "program": "dft", "energy_above_hull_meV_per_atom": 62, "magnetic_order": "none"}, "notes_on_the_results": {"notes": ["The free electrons' plasma energy is 4.95 eV (5.2 along b, 5.0 at 22° from c and 4.6 at 51° from a). The plasmon is given for light polarised in the direction in which the crystal conducts best. That polarisation's ε₁ first rises through zero at 3.81 eV, but with an ε₂ of 3.6 that is too damped to count as a plasmon. With such a loss a zero counts only if its width is under a fifth of its energy, and this one's width is 2.11 eV. The lowest zero that is sharp, or has little loss, is the plasmon at 9.76 eV.", "Up to 8 eV, the mean ε₂ of the transitions between bands has a local peak of 5.6 at 4.5 eV. For light polarised in the direction in which the crystal conducts best, the ε₂ of the transitions between bands is already over 1 at 0.3 eV, the lowest energy that is looked at, so no onset is given. A clear window, in which it stays under 1 just above the plasmon, is looked for only where the plasmon lies under 5 eV.", "At 633 nm, by axis, ε is −12 + 8.0i along b, −11 + 8.7i along c and −1.7 + 7.0i perpendicular to the bc plane. Depending on the polarisation, the reflectance runs from 42 to 75%, a contrast of 33 points.", "Between 0.5 and 5 eV, a small sphere of it in water absorbs with its most prominent peak at 3.13 eV, where its cross-section for each volume is 70 μm² per μm³ and ε is −2.7 + 3.7i for the polarisation that absorbs most. The sphere's plasmon needs ε₁ near −3.5 and a small ε₂.", "From 4.19 eV to 4.80 eV, ε₁ is negative for one polarisation and positive for another, and that is the widest of several such stretches. But to count as hyperbolic it has to be larger in size than ε₂ in both, and no such range is 0.05 eV wide. Within that stretch it comes nearest at 4.40 eV, where ε is −0.87 + 6.5i perpendicular to the bc plane and 1.3 + 5.0i along b."]}, "run_times": {"this_property": ["r²SCAN single point with independent-particle optics (8 atoms, 400 k-points, 200-point k-mesh for the optics, 126 bands, k·p interpolation between the k-points): 2.2 min on 4 vCPUs (AMD EPYC)."]}}